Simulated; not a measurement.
{"formula": "Zr2GeTe", "space_group": "R3m", "property": "Bader charges", "method": {"name": "r²SCAN, with Bader's analysis of the density", "program": "our DFT code", "known_error": "In our tests on over 100 crystals, our DFT code's and VASP's mean charges of an element differed by 0.01 e in the median, and by about 0.3 e at most, in perchlorates, where our DFT code's match a calculation with all the electrons."}, "notes": ["Sites are numbered by element in the order of the structure's list, and are given only where an element's atoms differ by 0.05 e or more.", "A Bader charge is not an oxidation state: in a salt it's usually smaller, and in an alloy it also counts how the atoms share the space.", "Our own script averages the atoms' charges, and gives any maximum of the density on a bond between two like atoms of a non-metal or metalloid to those atoms.", "Electrons between the atoms, as in an electride, count as an atom's unless the density has a maximum there.", "The values leave out spin–orbit coupling."], "values": {"mean_charges_e": {"Zr": 1.49, "Ge": -1.78, "Te": -1.21}, "charges_of_unlike_sites_e": {"Zr1": 1.44, "Zr2": 1.55}, "mean_basin_volumes_Å3": {"Zr": 16.0, "Ge": 26.0, "Te": 32.7}}, "structure": {"cell": {"a": 3.899, "c": 20.661}, "sites": [["Zr", "3a", 0, 0, 0], ["Zr", "3a", 0, 0, 0.1923], ["Ge", "3a", 0, 0, 0.5944], ["Te", "3a", 0, 0, 0.7632]], "relaxed_in": "r²SCAN", "starting_structure": "a calculated one from the Alexandria database"}, "ground_state": {"method": "r²SCAN", "program": "our DFT code", "energy_above_hull_meV_per_atom": 24, "magnetic_order": "none"}, "run_times": {"this_property": ["Our DFT code, r²SCAN single point with Bader charges (4 atoms, 2,916 k-points): 38 s on 4 vCPUs (AMD EPYC)."]}}